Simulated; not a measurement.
{"formula": "LiNO3", "space_group": "R-3c", "property": "relaxed structure and ground state", "method": {"name": "AM05", "program": "VASP 6.6.1", "in_general": "The crystal is relaxed with density functional theory in VASP, a plane-wave PAW code, using AM05, a GGA functional, with spin. DFT starts from a learned potential's guess (PET-MAD or PET-OMat) where that lies near the starting structure, and from the starting structure too where the guess goes far. A few collinear magnetic orders are tried wherever a moment survives, and the relaxation keeps the starting symmetry unless such an order lowers it. All this is at 0 K, for perfectly ordered crystals, without zero-point energy, spin–orbit coupling, a Hubbard U or long-range dispersion forces. VASP gives the energies, forces and stresses, and our own optimiser moves the atoms and the cell, with the stress corrected for the finite cutoff."}, "values": {"volume_Å3_per_atom": 9.89, "density_g_per_cm3": 2.32, "band_gap_eV": 3.08, "least_direct_gap_eV": 3.46, "magnetic_order": "none"}, "structure": {"cell": {"a": 4.734, "c": 15.284}, "sites": [["Li", "6b", 0, 0, 0], ["N", "6a", 0, 0, 0.25], ["O", "18e", 0.2648, 0, 0.25]], "relaxed_in": "AM05", "starting_structure": "a calculated one from the Materials Project", "before_relaxation": {"space_group": "R-3c", "cell": {"a": 4.655, "c": 14.836}, "sites": [["Li", "6b", 0, 0, 0], ["N", "6a", 0, 0, 0.25], ["O", "18e", 0.2702, 0, 0.25]]}}, "notes_on_the_results": {"notes": ["Relaxed LiNO₃: space group R-3c, 10 atoms in the primitive cell, 9.89 Å³ per atom, 2.32 g/cm³", "Neighbours: Li has 6 O at 2.17 Å [LiO₆ octahedron]. N has 3 O at 1.25 Å. O has 1 N at 1.25 Å and 2 Li at 2.17 Å. The shortest Li–Li distance is 3.74 Å.", "Elemental O couldn't be calculated in AM05, so there is no formation energy.", "Magnetism: no moments survive from a start with parallel spins.", "Band gap (AM05): 3.08 eV, indirect, from a point near k = (0.24, 0.38, 1) to Γ. The least direct gap is 3.46 eV, at the zone-boundary point k = (0, 0.5, 1). Here k is in the reciprocal axes of the conventional cell."]}, "run_times": {"this_calculation": ["VASP, AM05 single point, 2 runs (10 atoms): 25 s (4×4×4 k-mesh, spin-polarised, light settings) and 31 s (200 k-points) on 16 vCPUs (AMD EPYC).", "The learned potential PET-OMat, finite-difference Hessian to precondition DFT's relaxation (10 atoms): 9 s on 4 vCPUs (AMD EPYC).", "VASP, AM05 relaxation (10 atoms, 4×4×4 k-mesh, 3 steps): 34 s on 16 vCPUs (AMD EPYC).", "VASP, AM05 single point with band energies (10 atoms, 108 k-points, bands at 159 k-points): 44 s on 16 vCPUs (AMD EPYC).", "Together these used 36 vCPU-minutes."]}}